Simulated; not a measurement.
{"step": "CCCC* → 2 C2*", "face": "PtSi(011)", "about": "Part of a survey of atoms and small clusters of C, B, Si and P, some with N or O, which a precursor or co-reactant might leave in the thermal atomic layer deposition of PtSi on itself. The slab was cut from the crystal at rev-vdW-DF2's lattice (a = 5.657, b = 3.626, c = 5.967 Å), and is 8.2 Å thick, with its lowest 50% of atoms held and Si outermost. In rev-vdW-DF2 it had the lowest surface energy of 37 endings of 9 low-index faces that aren't polar, each in its smallest cell, at chemical potentials midway between those of the film's equilibria with its two neighbouring solids. In rev-vdW-DF2's tests of this slab with Cl, CO and an adatom, a finer k-mesh than the energies' moved an energy of adsorption by up to 0.02 eV (1.4%), and more held layers by 0.11 eV (9.7%), where the percentages are of those energies' mean size.", "method": "Plane-wave PAW DFT in our DFT code. rev-vdW-DF2 made the structures and vibrations, from starts that learned potentials proposed, and r²SCAN+rVV10, optB88-vdW and RPBE are single points on those structures. optB88-vdW is close kin to rev-vdW-DF2, so their agreement shows little, and RPBE has no dispersion, so it binds large fragments too weakly. A star marks what is adsorbed. Each fragment is alone in its cell on a clean face, where a film that grows is crowded and rough. Energies are electronic, with no zero-point energy unless they say so. The slab is Pt48Si48, with its lowest 48 atoms held, in a cell of 1.58 nm² by 22.5 Å, with a dipole correction. Its k-mesh is 2×2 shifted for structures and 2×2 shifted for energies, which are extrapolated from a Gaussian smearing of 0.2 eV. Each energy had a search for lower electronic states. rev-vdW-DF2's also tested for a magnet, and the other methods have spin only where it found one. Wavenumbers are with the slab held still, so by the reduced mass the stretch of a bond to one of its atoms is too low, by up to about half where that atom is much the lighter. Reactants and products are each at their lowest found, and apart, from runs that aren't among those timed here. Atoms count as bonded within 1.22 times the sum of their covalent radii plus 0.1 Å, and hollows of different stacking aren't told apart.", "search": "The learned potential PET-MAD began 18 scans and 40 guesses with the bonds half made, and refined the lowest, which it also tried at 24 other places. Another learned potential climbed from 32 copies of the lowest tops. DFT tried 4 of the lowest paths, and a lower one may exist. Moves between sites and conformers are taken to be faster than the step. One calculator jumped between all these structures, which is the likely cause of any warning on its trajectory's energy.", "known_errors": ["Against 15 barriers of small molecules on Ru, Rh, Ir and NiAl, derived from measurements (three are those of functionals that match molecular beams, one of them RPBE), the mean absolute error was 0.41 eV (46% of the mean size) in rev-vdW-DF2, 0.50 (55%) in r²SCAN+rVV10, 0.35 (39%) in optB88-vdW and 0.16 (18%) in RPBE. On average rev-vdW-DF2 put the 7 from the gas 0.56 eV (77%) too low, the 5 splittings on the surface 0.29 eV (31%) too low and the 3 recombinations 0.28 eV (22%) too high. In rev-vdW-DF2, 29 differences between them of over 0.2 eV (0.87 on average) were 58% off, and 86% had the right sign. So rev-vdW-DF2 missed our pass mark (0.2 eV and 25%, with differences under 50% off and 85% right in sign). RPBE met it. Trends between faces are barely tested. No measured case had a halogen, a precursor or a large ligand, or was on Mo or a silicide.", "No measured case had B, Si, P, a bare cluster or a C–C scission, and the error in an energy of formation grows with each atom.", "A random 162 steps were searched again on PET-MAD alone, about three times as hard and from another seed. In rev-vdW-DF2 its top was over 0.1 eV lower (about 14% of a typical barrier) in 24, and that much higher in 11. Only 10 of the lower ones were converged saddles that lead to the products, and those were at most 0.5 eV lower.", "As a test of the program alone, VASP made r²SCAN+rVV10 single points on the same structures for 1099 steps of smaller fragments without spin. Its barriers differed from our DFT code's by a mean 0.004 eV (0.6% of their mean size), and by at most 0.03."], "outcome": "The top is a saddle that was converged on DFT's forces, with a negative curvature along its mode. DFT relaxations from its two sides gave the structures before and after it. Those could stop at 0.05 eV/Å, so either may be a shelf and no true minimum.", "top_above_the_reactants_eV": {"rev-vdW-DF2": 3.1, "r²SCAN+rVV10": 3.33, "optB88-vdW": 3.19, "RPBE": 3.3, "range": "0.23 eV, 7% of their mean size (0.23 eV without RPBE)"}, "reaction_energy_eV": {"rev-vdW-DF2": 2.27, "r²SCAN+rVV10": 2.22, "optB88-vdW": 2.3, "RPBE": 2.18, "range": "0.12 eV, 5% of their mean size (0.08 eV without RPBE)", "signs": "agree"}, "rates": {"about": "By transition-state theory, at kT/h over the highest in free energy of the top and the two sides, with no tunnelling, diffusion or count of equivalent paths. Where two fragments meet, a constant is per site, and is to be multiplied by both coverages. The adsorbate's atoms vibrate harmonically on a rigid slab, with imaginary modes and those under 50 cm⁻¹ raised to that, which understates the entropy of what is loosely bound.", "°C": [200, 300, 400], "forward": {"rev-vdW-DF2_zero_point_change_to_the_top_eV": -0.09, "rev-vdW-DF2_prefactor_over_the_top_at_300_°C_per_s": "3.3e+12", "log10_rate_constant_per_s": {"rev-vdW-DF2": [-19.6, -13.9, -10.0], "r²SCAN+rVV10": [-22.0, -15.9, -11.7], "optB88-vdW": [-20.5, -14.7, -10.7], "RPBE": [-21.7, -15.7, -11.4], "range": [2.4, 2.0, 1.7], "range_without_RPBE": [2.4, 2.0, 1.7]}}, "backward": {"rev-vdW-DF2_zero_point_change_to_the_top_eV": -0.02, "rev-vdW-DF2_prefactor_over_the_top_at_300_°C_per_s": "9.0e+11", "log10_rate_constant_per_s": {"rev-vdW-DF2": [3.3, 4.8, 5.9], "r²SCAN+rVV10": [0.4, 2.4, 3.8], "optB88-vdW": [2.7, 4.3, 5.4], "RPBE": [0.3, 2.4, 3.8], "range": [3.0, 2.4, 2.1], "range_without_RPBE": [2.9, 2.4, 2.1]}}}, "in_rev-vdW-DF2": {"apart": {"CCCC*": "C to 1 Si (×2)", "C2*": "C to 1 Si (×2)"}, "along_the_path": {"before": {"eV_against_the_top_on_the_structures_mesh": -3.11, "parting_C2–C3_Å": 1.34, "bonded": "C to 1 Si (×2)"}, "top": {"eV_against_the_top_on_the_structures_mesh": 0.0, "parting_C2–C3_Å": 2.15, "bonded": "C to 1 Si; C to 1 Pt; C to 1 Pt and 1 Si (×2)"}, "after": {"eV_against_the_top_on_the_structures_mesh": -0.62, "parting_C2–C3_Å": 3.8, "bonded": "C to 1 Si (×3); C to 1 Pt"}}, "at_the_top": {"bonds_to_the_slab_Å": {"C1–Si(s)": [1.84], "C2–Pt(s)": [2.23], "C3–Si(s)": [1.93], "C3–Pt(s)": [2.44], "C4–Si(s)": [1.86], "C4–Pt(s)": [2.39]}, "own_bonds_Å": {"C1–C2": 1.29, "C3–C4": 1.3}, "bader_charge_e": -2.45, "bader_charges_e": {"C1": -0.86, "C2": -0.17, "C3": -0.62, "C4": -0.8}, "work_function_eV": {"clean": 5.07, "with_it": 5.2}, "d_band_centre_of_the_bonded_atoms_when_clean_eV": -3.4, "largest_move_of_a_slab_atom_Å": 0.17, "wavenumbers_cm-1": "326i 179 234 271 303 333 397 463 512 541 1521 1614", "structure_Å": "C1 0.00 0.00 0.96; C2 1.05 -0.75 0.86; C3 3.11 -0.23 1.20; C4 3.57 0.98 1.14; Si(s) -0.96 1.24 -0.01; Pt(s) 1.48 -1.97 -0.96; Pt(s) 2.95 0.49 -1.12; Si(s) 3.81 -1.60 0.04; Si(s) 4.91 1.61 0.00"}}, "run_times": ["a search for a fragment's poses with the learned potential PET-MAD (100 atoms): 426 s on 16 vCPUs (Intel Xeon).", "a search for a step's saddles with the learned potential PET-MAD (100 atoms): 671 s on 16 vCPUs (Intel Xeon).", "rev-vdW-DF2 search for a saddle and its ends in our DFT code, with the learned potential PET-MAD choosing the steps, 2 runs (100 atoms): 1,052 to 1,071 s each on 16 vCPUs (AMD EPYC, Intel Xeon).", "rev-vdW-DF2 relaxation of a slab in our DFT code (96 atoms): 43 s on 16 vCPUs (AMD EPYC).", "rev-vdW-DF2 single point on a slab in our DFT code, with a search for lower electronic states, 3 runs (96 to 100 atoms): 43 to 395 s each on 16 vCPUs (AMD EPYC, Intel Xeon).", "r²SCAN+rVV10 single point on a slab in our DFT code, with a search for lower electronic states, 2 runs (96 to 100 atoms): 204 to 404 s each on 16 vCPUs (AMD EPYC, Intel Xeon).", "optB88-vdW single point on a slab in our DFT code, with a search for lower electronic states, 2 runs (96 to 100 atoms): 54 to 80 s each on 16 vCPUs (AMD EPYC, Intel Xeon).", "RPBE single point on a slab in our DFT code, with a search for lower electronic states, 2 runs (96 to 100 atoms): 24 to 36 s each on 16 vCPUs (AMD EPYC).", "searches for saddles and their ends with a learned potential, and not DFT (100 atoms): 21 s on one shared H100.", "rev-vdW-DF2 force constants of an adsorbate by finite differences in our DFT code (100 atoms): 1,094 s on 16 vCPUs (AMD EPYC)."]}